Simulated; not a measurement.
{"subject": "Diffusion of one Hf adatom on Mo(110)", "series": ["Adatoms on Mo(110), in which the adatom changes", "Hf adatoms on metals' bcc (110) faces, in which the substrate's metal changes"], "substrate": "The cell has Mo₆₄ and one adatom, in 10.89 × 10.89 Å at 109°, and is 22.2 Å high. It was cut from the bcc crystal (a = 3.143 Å in r²SCAN+rVV10), with close-packed rows along x, and its lowest 32 atoms are held. The clean slab was relaxed in each semilocal method, also from one random shake, which found nothing lower by over 0.02 eV. No other reconstruction was tried, whatever the real face does.", "method": {"r²SCAN+rVV10": "Plane-wave PAW in the DFT code, with a cutoff of 450 eV (the middle of a smooth one), 3 × 3 k-points centred on Γ, Gaussian smearing of 0.15 eV extrapolated to zero, and a dipole correction. Spin is collinear, with a free moment. Each site and saddle is converged to 0.03 eV/Å on DFT's own forces, and each saddle's DFT curvature along its path is negative or nearly zero, unless a doubt says otherwise. Forces had an SCF tolerance of 1e-6 eV an atom, which is looser than the default. Each energy had the default, and the program's search for lower electronic states.", "PBEsol": "Converged in the same way at its own lattice constant (-0.4%), with a cutoff of 420 eV. Its points began at r²SCAN+rVV10's, and it had no search of its own for other sites or paths.", "RPBE": "Converged in the same way at its own lattice constant (+1.0%), with a cutoff of 420 eV. Its points began at r²SCAN+rVV10's, and it had no search of its own for other sites or paths.", "search": "The learned potential PET-MAD-S v1.6.0 and then PET-OMat-S v1.0.0, corrected to this case's 10 r²SCAN+rVV10 points, proposed the structures. From 6 unlike places it found 1 site and traced 2 paths between sites, and 2 exchanges with one surface atom, of which DFT followed the lowest if it came within about 0.6 eV of the hops. Every energy here is DFT's, but which sites a saddle joins, and the stability of each point in other directions, rest on that corrected potential. An exchange that DFT didn't follow can still end far below the adatom's lowest site.", "left_out": "The energies have no zero-point or thermal part, and no spin–orbit coupling. The cell is neutral, and the surface has no defects but those named."}, "known_errors": ["Against 87 measured barriers on flat faces, mostly of metals, r²SCAN+rVV10's median error is 26% (0.08 eV), more often too high than too low, which misses our mark of 20%. Between cases that share an adatom or a substrate and differ by over 0.1 eV, it has the right order in 169 of 186 pairs, with a mean error of 47% of the mean difference. The measurements have errors too, and those of different laboratories sometimes differ severalfold. On the 67 that all three have, the median errors are 25% in r²SCAN+rVV10, 26% in PBEsol and 19% in RPBE.", "Against 26 measured adsorption energies of metal atoms, nearly all on metals, r²SCAN+rVV10's median error is 26% (0.53 eV; always guessing the measured median gives 15%), and it binds too strongly in 21. That misses our mark of 10%.", "A harder search from other starts, begun on another potential, was made for 24 random cases of this sort. It changed none of 31 barriers by over 0.03 eV, and 2 more had a value in only one of the searches. Rearranged structures are only met by chance, and it met one over 0.1 eV below the usual search's lowest in 1 of those cases. In one its lowest site was 1.6 eV (20%) higher.", "In 15 random cases on flat metals, two more layers with a finer k-mesh and more vacuum changed barriers by a mean of 0.01 eV (2% of their mean size) and at most 0.03 eV, and adsorption energies by a mean of 0.04 eV (1% or less of their mean size) and at most 0.14 eV. In 1 case the larger cell gave no barrier. In one more the two cells' lowest sites were unlike structures, 2.8 eV apart.", "In 11 random cases on flat metals, a wider cell changed barriers by a mean of 0.01 eV (3% of their mean size) and at most 0.07 eV, and adsorption energies by a mean of 0.04 eV (1% of their mean size) and at most 0.11 eV. In one more the two cells' lowest sites were unlike structures, 1.1 eV apart."], "meanings": "An adsorption energy is from the clean slab and the free atom, and is negative where the atom binds. A barrier for hopping is the highest saddle on the lowest route that was found from the adatom's lowest site to a copy of it, less that site's energy. A structure counts as rearranged, and not as a site, if an atom of the slab has left its place, or if the adatom lies over 2 Å below where it would touch the slab from above (by covalent radii).", "energies_eV": {"barrier for hopping, in the easiest direction": {"r²SCAN+rVV10": 0.357, "PBEsol": 0.356, "RPBE": 0.334}, "adsorption energy": {"r²SCAN+rVV10": -6.282, "PBEsol": -6.692, "RPBE": -5.541}}, "agreement_between_methods": ["The barrier for hopping spans 0.023 eV among these 3 methods, or 7% of their mean size.", "The adsorption energy spans 1.151 eV among these 3 methods, or 19% of their mean size.", "They agree on the sign of each energy that more than one of them gives."], "rates_per_second": {"about": "At 25, 100, 250 and 400 °C, for crossing one copy of that saddle from the site that its barrier counts from, by transition-state theory with no tunnelling or recrossing. Every method takes r²SCAN+rVV10's prefactors, which treat the adatom alone, on a held slab, as a quantum harmonic oscillator. The prefactors haven't been checked against measurements, and an error of 0.1 eV in a barrier changes a rate 49-fold at 25 °C and 5.6-fold at 400 °C.", "hopping, in the easiest direction": {"prefactor": "1.2e12, 1.2e12, 1.2e12, 1.2e12 (from vibrations of 1.2, 2.1 and 4.5 THz at the site, and 2.1 and 4.6 THz across the saddle)", "r²SCAN+rVV10": "1.1e6, 1.8e7, 4.4e8, 2.5e9", "PBEsol": "1.2e6, 1.9e7, 4.5e8, 2.6e9", "RPBE": "2.7e6, 3.7e7, 7.3e8, 3.8e9", "fastest_over_slowest": "2.4, 2, 1.7, 1.5"}}, "routes_in_r²SCAN+rVV10": {"barrier for hopping, in the easiest direction": "Routes of this height span the whole plane. On the corrected potential one of them has 1 move, of 2.7 Å, and advances by (0.9, -2.6) Å."}, "sites_and_saddles_in_r²SCAN+rVV10": {"lowest site": {"place": "a long bridge (the lattice's own site)", "nearest_neighbours_A": "2 Mo at 2.61, 2 Mo at 2.94", "height_over_the_clean_slab's_outermost_atom_A": 2.05, "most_displaced_atom_of_the_slab": "Mo, by 0.09 Å", "adatom's_Bader_charge_e": 0.69, "adatom's_Hirshfeld_moment_muB": 0.42, "cell's_moment_muB": 0.68, "change_in_the_work_function_eV": -0.75, "atoms_around_the_adatom_A": "Hf 0.00 0.00 0.00; Mo 0.93 1.31 -2.06; Mo -0.93 -1.31 -2.06; Mo -1.78 1.26 -1.97; Mo 1.78 -1.26 -1.97; Mo 0.00 0.00 -4.22"}, "saddle of the hop": {"energy_over_the_lowest_site_eV": 0.357, "place": "a short bridge", "nearest_neighbours_A": "2 Mo at 2.54", "height_over_the_clean_slab's_outermost_atom_A": 2.05, "most_displaced_atom_of_the_slab": "Mo, by 0.12 Å", "adatom's_Bader_charge_e": 0.71, "adatom's_Hirshfeld_moment_muB": 0.0, "change_in_the_work_function_eV": -0.7, "adatom's_rough_share_of_the_motion_along_the_path": 0.96, "atoms_around_the_adatom_A": "Hf 0.00 0.00 0.00; Mo -0.42 1.39 -2.09; Mo 0.42 -1.39 -2.09; Mo -2.24 -1.24 -1.98; Mo 2.24 1.24 -1.98; Mo -3.14 1.28 -1.99; Mo 3.15 -1.28 -2.00"}}, "clean_surface": {"work_function_eV": {"r²SCAN+rVV10": 4.75, "PBEsol": 4.72, "RPBE": 4.43}, "top_layer's_d_band_centre_from_the_Fermi_level_eV": {"r²SCAN+rVV10": {"Mo": -0.22}}}, "free_atom": {"moment_muB": {"r²SCAN+rVV10": 2.0, "PBEsol": 2.0, "RPBE": 2.0}}, "run_times": ["r²SCAN+rVV10 relaxation of a bulk metal in the DFT code (1 atoms): 9 s on 8 vCPUs (AMD EPYC).", "r²SCAN+rVV10 relaxation of a clean slab (64 atoms): 388 s on 16 vCPUs (AMD EPYC).", "search for sites and paths on the learned potential PET-MAD-S v1.6.0 (65 atoms): 152 s on 8 vCPUs (AMD EPYC).", "r²SCAN+rVV10 single points that steer the search in the DFT code, 3 runs (65 atoms): 357 to 813 s each on 16 vCPUs (Intel Xeon, Intel Xeon 6975P-C).", "search for sites and paths on the learned potential PET-OMat-S v1.0.0, corrected to the DFT points so far, 3 runs (65 atoms): 100 to 311 s each on 8 vCPUs (AMD EPYC, Intel Xeon).", "r²SCAN+rVV10 points that settle a minimum, and its search for lower states, in the DFT code (65 atoms): 778 s on 16 vCPUs (Intel Xeon).", "r²SCAN+rVV10 points that settle a saddle, and its search for lower states, in the DFT code (65 atoms): 862 s on 16 vCPUs (AMD EPYC).", "r²SCAN+rVV10 single point of a clean slab, with the search for lower states, in the DFT code (64 atoms): 391 s on 16 vCPUs (AMD EPYC).", "r²SCAN+rVV10 states of a free atom in the DFT code (1 atoms): 61 s on 8 vCPUs (AMD EPYC).", "r²SCAN+rVV10 single points for the adatom's vibrations in the DFT code, 2 runs (65 atoms): 315 to 1,606 s each on 16 vCPUs (Intel Xeon, Intel Xeon 6975P-C).", "PBEsol relaxation of a bulk metal in the DFT code (1 atoms): 7 s on 8 vCPUs (AMD EPYC).", "PBEsol relaxation of a clean slab, 2 runs (64 atoms): 19 to 195 s each on 16 vCPUs (AMD EPYC).", "PBEsol single point of a clean slab, with the search for lower states, in the DFT code (64 atoms): 199 s on 16 vCPUs (AMD EPYC).", "PBEsol states of a free atom in the DFT code (1 atoms): 22 s on 8 vCPUs (AMD EPYC).", "PBEsol points that settle a minimum, and its search for lower states, in the DFT code (65 atoms): 293 s on 16 vCPUs (AMD EPYC).", "PBEsol points that settle a saddle, and its search for lower states, in the DFT code (65 atoms): 479 s on 16 vCPUs (AMD EPYC 9755).", "RPBE relaxation of a bulk metal in the DFT code (1 atoms): 7 s on 8 vCPUs (AMD EPYC).", "RPBE relaxation of a clean slab, 2 runs (64 atoms): 21 to 323 s each on 16 vCPUs (AMD EPYC).", "RPBE single point of a clean slab, with the search for lower states, in the DFT code (64 atoms): 215 s on 16 vCPUs (AMD EPYC).", "RPBE states of a free atom in the DFT code (1 atoms): 27 s on 8 vCPUs (AMD EPYC).", "RPBE points that settle a minimum, and its search for lower states, in the DFT code (65 atoms): 675 s on 16 vCPUs (Intel Xeon).", "RPBE points that settle a saddle, and its search for lower states, in the DFT code (65 atoms): 520 s on 16 vCPUs (Intel Xeon 6975P-C)."]}